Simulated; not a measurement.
{"formula": "Fe3Ir", "space_group": "R-3m", "property": "orbital make-up of the electronic states", "method": {"name": "r²SCAN, with Löwdin's projections of the states", "program": "our DFT code", "known_error": "In our tests on 61 crystals, our DFT code and VASP agreed within 0.05 eV on a centre and 1 point on a share nine times in ten, but another choice of orbitals often changes a share by 10 to 60% of itself, and typically moves a centre by 0.1 eV, or by 0.3 for an early metal's d and 0.7 for a metal's p."}, "notes": ["Our DFT code projects the states on free atoms' orbitals, made orthogonal by Löwdin's method, and our own script averages over energy, so counts and shares are approximate.", "A shell's centre is the mean energy of the middle 80% of its filled states, over all its element's atoms, and its marks are the means around their 10% and 90% points. Its count includes its share of the bonds, so a formally empty shell has one too.", "Energies are from the Fermi level, and states are counted down to −12 eV. A shell may have gaps between its marks, so its centre is a mean and needn't be a level. Weight in a distant band can pull a mark far out, and the centre too.", "Densities of states are of both spins, and are converged to about 5%, except beside narrow peaks and in dips. Those at the Fermi level are averaged over about 0.1 eV, so beside a steep edge they take in its tail.", "The rest of the states lies in shells that aren't named, such as most elements' outer s, or in no orbital, as between the atoms. Most metals' empty p shells aren't projected on, so their neighbours' counts and shares take in part of that weight.", "These states are calculated without spin–orbit coupling, which would split Ir 5d.", "The remaining notes are on the crystal's structure and ground state.", "r²SCAN puts the magnetic metals Cr, Fe and Co too low in energy beside many of their compounds, so one that has been made can seem unstable, most of all where that element is among its competing phases.", "The magnetic orders were compared without spin–orbit coupling, which is strong on Ir, and can change which is lowest.", "r²SCAN can give a metal moments that are too large, or that the real one lacks, and can choose the wrong order."], "structure": {"cell": {"a": 8.215, "c": 2.633}, "sites": [["Fe", "9d", 0.5, 0, 0.5], ["Ir", "3b", 0, 0, 0.5]], "relaxed_in": "r²SCAN", "starting_structure": "a calculated one from the Alexandria database"}, "values": {"filled_shells": {"Fe 3d": {"electrons_per_atom": 6.7, "centre_eV": -2.86, "lower_mark_eV": -5.0, "upper_mark_eV": -0.9}, "Ir 5d": {"electrons_per_atom": 8.1, "centre_eV": -3.59, "lower_mark_eV": -5.8, "upper_mark_eV": -1.0}}, "states_at_the_fermi_level_per_eV_per_atom": 0.39, "mean_states_per_eV_per_atom_in_ranges_from_the_fermi_level": {"−1.5 to 0 eV": 1.05, "−0.3 to 0 eV": 0.36, "0 to 0.3 eV": 0.45, "0 to 1.5 eV": 0.67}, "shares_at_the_fermi_level_percent": {"Fe 3d": 59, "Ir 5d": 24, "the rest": 18}, "states_at_the_fermi_level_per_eV_per_atom_of_its_element": {"Fe 3d": 0.31, "Ir 5d": 0.37}}, "ground_state": {"method": "r²SCAN", "program": "our DFT code", "energy_above_hull_meV_per_atom": 57, "magnetic_order": "ferromagnetic"}, "notes_on_the_results": {"notes": ["Within 1.5 eV of the Fermi level the density of states, per eV and atom and averaged over about 0.1 eV, is highest (1.52) at −1.25 eV. Within 1.5 eV of the Fermi level it is lowest (0.34) at −0.15 eV.", "The remaining notes are on the crystal's structure and ground state.", "The crystal lies 57 meV per atom above another structure of this formula, one built by analogy with a form of Fe₃Co, in space group P4/mmm."]}, "run_times": {"this_property": ["Our DFT code, r²SCAN single point with density of states (4 atoms, 14×14×14 k-mesh, 26×26×26 k-mesh for the density of states, spin-polarised): 48 s on 16 vCPUs (AMD EPYC)."]}}